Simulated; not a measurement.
{"material": "amorphous Ge₃₆Se₃₅Te₂₉", "family": "selector and phase-change alloys", "design": {"base": "Ge", "second": "Te", "second_percent": 29, "third": "Se", "third_percent": 35, "fourth": null, "fourth_percent": 0}, "nominal_atomic_percent": {"Ge": 36.0, "Se": 35.0, "Te": 29.0}, "method": "One cell of this glass, which learned potentials quenched from the melt and DFT then relaxed. One cell's values scatter about the glass's. The melts were cooled under a load, which was chosen to bring six trial glasses near their measured densities. So fast a quench leaves more disorder than a real glass has, and the composition may really crystallise or unmix. VASP then calculated the cells in r²SCAN+rVV10 at one k-point, without spin. A cell counts as relaxed if no force is over 0.15 eV/Å. A learned potential proposes how the ions follow a strain or a field, and directions in which it slides are pinned. That can leave one cell's modulus a fifth too high. The moduli are Voigt's averages, an upper bound. Neighbours are counted within 0.4 Å of the sum of their covalent radii but not across four-membered rings, and their means are over the atoms. The mean bond length averages each kind of bond's median. The formation energy is from the elements' crystals and molecules, whose runs had their own cutoff and k-meshes, with no correction. The electrons' responses are plain r²SCAN's. The spectrum is of independent electrons on a finer mesh, with the empty bands raised by HSE06's shift. Tauc's line is fitted where α is 100,000 to 400,000 per cm. The index is at 1550 nm, from that spectrum alone. The index leaves out the defects' absorption, below the Tauc gap or under 0.25 eV in r²SCAN. A nearly gapless cell's index can be a fifth from the others'.", "check_against_measurements": {"summary": "Against measurements on chalcogenide films and glasses, this method's mean error, and its root-mean-square error in a change, were: density 3% low and 4% (32 cases, and 1 with no value); Young's modulus 14% low and 20% (32 cases); index 7% high and 11% (18 cases); dielectric constant κ 4% high and 24% (8 cases, and 2 with no value); Tauc gap 22% low and 29% (27 cases). Over amorphous materials of all sorts, they were 1% high and 2% for 50 bond lengths, and 1% high and 13% for 53 coordination numbers. Between like materials the Tauc gap did no better than predicting no change. There were too few cases to judge dielectric constant κ. No formation energy or thermal conductivity was compared.", "properties": {"density": {"bar": "met", "least_change_taken_as_resolved": "10%"}, "Young's modulus": {"bar": "missed, with an error in a change of 20%, against a bar of 13% and 44% for predicting no change", "least_change_taken_as_resolved": "22%"}, "refractive index": {"bar": "missed, with an error in a change of 11%, against a bar of 3.5% and 22% for predicting no change", "least_change_taken_as_resolved": "13%"}, "mean bond length": {"bar": "missed, with an error in a change of 2.7% among films, against a bar of 2% and 22% for predicting no change", "least_change_taken_as_resolved": "4%"}, "mean coordination number": {"bar": "missed, with an error in a change of 13% (15% among films), against a bar of 10% and 69% for predicting no change", "least_change_taken_as_resolved": "17%"}}, "failed": {"Tauc gap, between like materials": "an error in a change of 29%, against a bar of 9% and 24% for predicting no change"}}, "atoms_in_the_cell": {"Ge": 36, "Se": 35, "Te": 29}, "density_g_per_cm3": 4.941, "youngs_modulus_gpa": 26.699, "mean_coordination": 2.72, "mean_bond_length_angstrom": 2.505, "formation_energy_ev_per_atom": -0.085, "bulk_modulus_gpa": 18.343, "shear_modulus_gpa": 10.617, "failures": [], "structure_from_the_learned_potential": {"cubic_cell_side_angstrom": 14.55, "positions_angstrom": {"Ge": [[12.779, 9.193, 7.912], [6.885, 0.698, 7.599], [12.446, 1.603, 5.911], [10.728, 0.024, 0.541], [6.27, 7.213, 10.48], [1.155, 5.957, 13.49], [8.905, 11.104, 12.816], [0.821, 2.523, 0.471], [13.652, 1.932, 9.485], [0.557, 8.874, 2.023], [0.814, 13.214, 0.437], [7.045, 10.827, 9.554], [2.484, 3.08, 2.253], [3.419, 12.64, 3.354], [0.172, 11.411, 2.044], [10.392, 1.91, 10.934], [13.616, 8.056, 4.645], [9.49, 5.705, 12.04], [2.255, 5.699, 10.481], [9.58, 8.089, 9.353], [9.638, 3.791, 0.506], [5.879, 13.437, 12.141], [3.823, 1.346, 14.02], [8.246, 4.749, 3.628], [11.644, 10.978, 0.041], [5.399, 0.894, 3.986], [9.373, 2.571, 4.097], [0.731, 4.579, 5.236], [9.484, 0.094, 4.446], [1.399, 3.958, 8.862], [0.732, 10.498, 12.246], [2.06, 7.836, 0.317], [0.423, 10.6, 9.738], [6.341, 9.351, 2.618], [11.906, 4.923, 3.91], [3.783, 12.612, 9.102]], "Se": [[5.532, 1.257, 12.385], [13.582, 4.172, 8.677], [9.889, 6.38, 4.072], [10.41, 4.355, 10.36], [3.802, 12.502, 11.484], [2.505, 4.488, 6.801], [11.439, 7.225, 8.192], [10.881, 12.832, 13.234], [5.299, 13.174, 4.705], [12.625, 0.435, 7.947], [0.523, 8.645, 8.317], [7.723, 6.787, 8.63], [12.471, 9.873, 5.649], [4.517, 3.146, 0.937], [1.488, 1.643, 9.461], [9.219, 10.342, 8.631], [10.788, 5.577, 14.045], [14.276, 2.477, 4.601], [9.998, 8.002, 11.661], [12.363, 11.83, 2.162], [1.849, 5.227, 3.175], [1.353, 8.499, 4.274], [6.725, 2.104, 5.567], [6.458, 9.435, 11.406], [11.854, 14.347, 4.468], [1.439, 12.468, 8.607], [7.626, 4.727, 1.339], [14.114, 4.448, 14.524], [11.011, 2.836, 2.219], [3.197, 5.068, 12.552], [13.499, 6.074, 6.02], [12.775, 1.595, 11.616], [1.775, 1.807, 12.982], [9.597, 9.847, 0.379], [10.798, 3.379, 5.922]], "Te": [[7.605, 2.649, 9.208], [5.211, 10.854, 7.729], [6.715, 1.098, 1.731], [4.094, 6.885, 9.039], [2.882, 1.465, 4.226], [3.836, 10.198, 2.721], [9.163, 1.749, 13.456], [12.749, 7.732, 2.234], [6.405, 8.139, 0.33], [13.263, 9.254, 13.383], [7.673, 13.29, 10.261], [4.22, 0.523, 8.057], [4.234, 6.761, 1.388], [13.885, 0.613, 1.354], [0.972, 12.5, 4.277], [4.928, 3.313, 8.973], [8.615, 13.511, 6.649], [8.538, 13.528, 2.216], [6.804, 12.142, 14.172], [3.454, 13.537, 0.734], [0.273, 13.038, 12.491], [6.846, 5.448, 12.334], [6.073, 4.974, 5.047], [8.54, 10.205, 3.711], [0.113, 6.929, 11.313], [7.652, 8.95, 6.054], [5.543, 7.711, 4.641], [2.996, 9.612, 13.23], [12.435, 11.184, 9.51]]}}, "structure_relaxed_by_dft": {"cubic_cell_side_angstrom": 14.504, "positions_angstrom": {"Ge": [[12.661, 9.031, 7.874], [6.731, 0.595, 7.582], [12.396, 1.593, 5.978], [10.854, 14.49, 0.428], [6.124, 7.278, 10.44], [1.153, 5.887, 13.559], [8.833, 11.093, 12.664], [0.854, 2.441, 0.582], [13.702, 2.059, 9.545], [0.525, 8.907, 2.015], [0.859, 13.098, 0.463], [7.056, 10.801, 9.432], [2.551, 2.957, 2.323], [3.406, 13.0, 3.643], [0.154, 11.399, 2.172], [10.479, 1.944, 10.874], [13.448, 7.94, 4.561], [9.371, 5.833, 12.022], [2.255, 5.737, 10.495], [9.475, 8.074, 9.29], [9.692, 3.733, 0.41], [5.78, 13.425, 12.02], [3.832, 1.257, 13.986], [8.227, 4.72, 3.532], [11.607, 10.971, 14.426], [5.665, 0.793, 3.971], [9.151, 2.422, 4.019], [0.729, 4.539, 5.266], [9.575, 0.004, 4.457], [1.496, 4.046, 8.824], [0.739, 10.423, 12.193], [2.03, 7.85, 0.341], [0.45, 10.47, 9.67], [6.144, 9.521, 2.586], [11.887, 4.704, 3.852], [3.784, 12.441, 8.897]], "Se": [[5.488, 1.285, 12.277], [13.608, 4.234, 8.595], [9.934, 6.28, 3.918], [10.041, 4.368, 10.307], [3.702, 12.543, 11.305], [2.572, 4.562, 6.749], [11.359, 7.071, 8.272], [10.903, 12.808, 13.013], [5.823, 13.026, 4.427], [12.522, 0.557, 8.102], [0.466, 8.528, 8.219], [7.611, 6.721, 8.648], [12.194, 9.66, 5.623], [4.502, 3.093, 0.931], [1.56, 1.757, 9.496], [9.214, 10.308, 8.46], [10.789, 5.574, 13.937], [14.318, 2.368, 4.745], [9.946, 8.117, 11.61], [12.253, 11.775, 2.069], [1.846, 5.122, 3.205], [1.232, 8.382, 4.272], [6.79, 2.128, 5.628], [6.493, 9.501, 11.347], [11.932, 14.214, 4.571], [1.408, 12.346, 8.513], [7.637, 4.648, 1.225], [14.102, 4.398, 0.159], [10.968, 2.745, 2.169], [3.18, 5.017, 12.548], [13.381, 5.981, 5.958], [12.817, 1.86, 11.703], [1.755, 1.764, 13.01], [9.527, 9.88, 0.275], [10.733, 3.334, 5.827]], "Te": [[7.466, 2.516, 9.201], [5.278, 10.651, 7.559], [7.074, 1.229, 1.771], [3.772, 7.473, 9.286], [3.13, 1.45, 4.371], [3.755, 10.348, 3.202], [9.214, 1.694, 13.314], [12.656, 7.745, 2.107], [6.284, 8.124, 0.356], [13.209, 9.172, 13.288], [7.615, 13.268, 10.168], [4.106, 0.248, 7.73], [4.18, 6.733, 1.425], [13.886, 0.529, 1.465], [0.677, 12.262, 4.494], [5.289, 4.137, 8.885], [8.784, 13.609, 6.771], [8.648, 13.454, 2.19], [6.748, 12.163, 14.047], [3.481, 13.466, 0.749], [0.202, 12.954, 12.455], [6.713, 5.649, 12.426], [6.078, 4.961, 4.974], [8.444, 10.128, 3.711], [14.454, 6.661, 11.397], [7.545, 8.803, 5.999], [5.406, 7.657, 4.515], [3.016, 9.588, 13.187], [12.412, 11.049, 9.486]]}}, "run_times": ["melt and quench on a learned NEP in LAMMPS, and an anneal on PET-MAD-S 1.6, 6 runs (100 atoms): 659 to 703 s each on 4 vCPUs (Intel Xeon).", "r²SCAN+rVV10 relaxation in VASP, 6 runs (100 atoms): 804 to 2,987 s each on 16 vCPUs (AMD EPYC, Intel Xeon).", "r²SCAN response to a field in VASP, 4 runs (100 atoms): 1,611 to 4,691 s each on 16 vCPUs (AMD EPYC, Intel Xeon).", "r²SCAN+rVV10 force constants in VASP, 4 runs (100 atoms): 386 to 636 s each on 16 vCPUs (AMD EPYC, Intel Xeon).", "r²SCAN+rVV10 elastic constants in VASP, 6 runs (100 atoms): 701 to 976 s each on 16 vCPUs (AMD EPYC, Intel Xeon).", "HSE06 levels in VASP, 4 runs (100 atoms): 184 to 280 s each on 16 vCPUs (AMD EPYC, Intel Xeon).", "r²SCAN optical spectrum in VASP, 4 runs (100 atoms): 432 to 560 s each on 16 vCPUs (AMD EPYC, Intel Xeon)."]}